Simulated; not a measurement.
{"series": "HfO2 with n Si on cation sites and n Ti on cation sites, in a cell of 32 formula units, stress-free", "what_changes": "the number n", "about": "These values are gathered from the members' own records, and the series may have further members that aren't given here. A pair of members is compared in the methods that have both. The methods disagree on it if two put it in opposite orders, each by more than any stated margin, and it's otherwise too close to tell if one is within that margin. Signs are counted likewise. A percentage is null where the mean size is within the margin. Agreement between methods doesn't show that they're right.", "quantities": [{"quantity": "the monoclinic (P2₁/c) phase's energy over the polar phase's, in meV per formula unit", "methods_and_checks": ["DFT, from structures that the learned potential PET-MAD proposed. Each semilocal functional has its own relaxations, and any other method is a single point on those of r²SCAN+rVV10. The nearest checks against measurements follow, for r²SCAN+rVV10. The tetragonal phase's energy over the monoclinic's at 0 K, against the heats of that change in hot HfO2 and ZrO2: 28% too high on 2 values (mark 30%); the change is 98% off. This missed our marks. Whether the dopants with which one lab found a high remanent polarisation (Y, La, Sr, Ba, Nd, Sm and Er) favour polar over monoclinic HfO2, at 6.25%, more than those with a low one (Al, Ga, In, Mg, Co and Ni): 42 of 42 pairs go the right way. This met our marks. The order within either group wasn't tested. Which way HfO2's phases move with more Y, Sr, Ba, Mg or Ce, against experiment: 5 of 6 go the right way. This met our marks. The wrong one is Mg's."], "members": [{"member": "n = 0 (Hf32O64)", "r²SCAN+rVV10": -44.2, "r²SCAN": -61.7, "PBEsol": -60.8, "LDA": -49.6, "HSE06": -69.3, "RPA@r²SCAN": -45.1}, {"member": "n = 1 (Hf30SiTiO64)", "r²SCAN+rVV10": -44.6, "r²SCAN": -60.4, "PBEsol": -61.2, "LDA": -52.1, "HSE06": -69.0}, {"member": "n = 2 (Hf28Si2Ti2O64)", "note": "Its own record lists a doubt. The cell that is listed as the polar phase is strongly distorted, and lies 32% of the way to the tetragonal phase. Of two searches for the stress-free monoclinic phase, before any neutral vacancy was added, the less distorted cell was kept, which lay 18% of the way to another phase or variant. The other, at 31%, was 5 meV per formula unit lower in r²SCAN+rVV10.", "r²SCAN": -38.7, "PBEsol": -47.5, "LDA": -45.4, "HSE06": -43.6}]}, {"quantity": "the tetragonal (P4₂/nmc) phase's energy over the polar phase's, in meV per formula unit", "methods_and_checks": ["DFT, from structures that the learned potential PET-MAD proposed. Each semilocal functional has its own relaxations, and any other method is a single point on those of r²SCAN+rVV10. The nearest checks against measurements follow, for r²SCAN+rVV10. The tetragonal phase's energy over the monoclinic's at 0 K, against the heats of that change in hot HfO2 and ZrO2: 28% too high on 2 values (mark 30%); the change is 98% off. This missed our marks. Whether the dopants with which one lab found a high remanent polarisation (Y, La, Sr, Ba, Nd, Sm and Er) favour polar over monoclinic HfO2, at 6.25%, more than those with a low one (Al, Ga, In, Mg, Co and Ni): 42 of 42 pairs go the right way. This met our marks. The order within either group wasn't tested. Which way HfO2's phases move with more Y, Sr, Ba, Mg or Ce, against experiment: 5 of 6 go the right way. This met our marks. The wrong one is Mg's."], "members": [{"member": "n = 0 (Hf32O64)", "r²SCAN+rVV10": 81.3, "r²SCAN": 82.7, "PBEsol": 75.3, "LDA": 68.3, "HSE06": 77.2, "RPA@r²SCAN": 74.4}, {"member": "n = 1 (Hf30SiTiO64)", "note": "Its own record lists a doubt. The cell that is listed as tetragonal is so only on average. It has distorted with the cell's own period, and only 57% of the Hf and Zr that could have eight bonds keep them. An undistorted tetragonal phase would lie higher.", "r²SCAN+rVV10": 15.0, "r²SCAN": 15.3, "PBEsol": 17.4, "LDA": 15.3, "HSE06": 10.6}, {"member": "n = 2 (Hf28Si2Ti2O64)", "note": "Its own record lists a doubt. The cell that is listed as the polar phase is strongly distorted, and lies 32% of the way to the tetragonal phase. The cell that is listed as tetragonal is so only on average. It has distorted with the cell's own period, and only 50% of the Hf and Zr that could have eight bonds keep them. An undistorted tetragonal phase would lie higher.", "r²SCAN": -20.8, "PBEsol": -14.8, "LDA": -20.9, "HSE06": -19.3}]}, {"quantity": "the polar phase's gap, in eV", "methods_and_checks": ["DFT, from structures that the learned potential PET-MAD proposed. Each semilocal functional has its own relaxations, and any other method is a single point on those of r²SCAN+rVV10. The gap counts a defect's level. The nearest checks against measurements follow. The HSE06 gap, against a film of Hf0.5Zr0.5O2: 6% too high on 1 value (mark 10%). This met our marks."], "members": [{"member": "n = 0 (Hf32O64)", "r²SCAN+rVV10": 4.98, "r²SCAN": 4.98, "PBEsol": 4.38, "LDA": 4.37, "HSE06": 6.14, "G₀W₀@r²SCAN": 6.47}, {"member": "n = 1 (Hf30SiTiO64)", "r²SCAN+rVV10": 3.36, "r²SCAN": 3.4, "PBEsol": 2.95, "LDA": 2.93, "HSE06": 4.65}, {"member": "n = 2 (Hf28Si2Ti2O64)", "note": "Its own record lists a doubt. The cell that is listed as the polar phase is strongly distorted, and lies 32% of the way to the tetragonal phase.", "r²SCAN+rVV10": 3.43, "r²SCAN": 3.53, "PBEsol": 3.04, "LDA": 2.95, "HSE06": 4.74}], "agreement": {"margin": 0.03, "all methods": {"on_each_member's_sign": {"agree": 3, "disagree": 0}, "on_each_pair's_order": {"agree": 2, "disagree": 0, "too_close_to_tell": 1}}, "r²SCAN against r²SCAN+rVV10": {"on_each_member's_sign": {"agree": 3, "disagree": 0}, "on_each_pair's_order": {"agree": 3, "disagree": 0}, "mean_difference": 0.0467, "mean_absolute_difference_as_percent_of_the_mean_size": 1.2, "mean_absolute_difference_in_changes_between_members_as_percent_of_their_mean_size": 6.2}, "PBEsol against r²SCAN+rVV10": {"on_each_member's_sign": {"agree": 3, "disagree": 0}, "on_each_pair's_order": {"agree": 3, "disagree": 0}, "mean_difference": -0.467, "mean_absolute_difference_as_percent_of_the_mean_size": 11.9, "mean_absolute_difference_in_changes_between_members_as_percent_of_their_mean_size": 13.0}, "LDA against r²SCAN+rVV10": {"on_each_member's_sign": {"agree": 3, "disagree": 0}, "on_each_pair's_order": {"agree": 2, "disagree": 0, "too_close_to_tell": 1}, "mean_difference": -0.507, "mean_absolute_difference_as_percent_of_the_mean_size": 12.9, "mean_absolute_difference_in_changes_between_members_as_percent_of_their_mean_size": 11.1}, "HSE06 against r²SCAN+rVV10": {"on_each_member's_sign": {"agree": 3, "disagree": 0}, "on_each_pair's_order": {"agree": 3, "disagree": 0}, "mean_difference": 1.25, "mean_absolute_difference_as_percent_of_the_mean_size": 31.9, "mean_absolute_difference_in_changes_between_members_as_percent_of_their_mean_size": 9.3}}}, {"quantity": "the barrier to uniform reversal by the tetragonal structure, in meV per formula unit", "methods_and_checks": ["DFT, from structures that the learned potential PET-MAD proposed. Each semilocal functional has its own relaxations, and any other method is a single point on those of r²SCAN+rVV10. A barrier is its top over the starting state, so it leaves out the larger climb from any lower structure on the way. Barriers have no measured values. The nearest checks against measurements follow, for r²SCAN+rVV10. The steepest slope of a uniform reversal's energy against its polarisation, on the route where it's least, against the coercive fields along c of (111) HfO2 films with Ce, Y or Zr: 7.7 times as large on 5 values (mark 50%). This missed our marks. Films switch by nuclei and moving walls."], "members": [{"member": "n = 0 (Hf32O64)", "r²SCAN+rVV10": 85.6, "r²SCAN": 84.6, "PBEsol": 79.8, "LDA": 78.9, "HSE06": 80.2, "RPA@r²SCAN": 83.9}, {"member": "n = 1 (Hf30SiTiO64)", "r²SCAN+rVV10": 49.1, "r²SCAN": 45.7, "PBEsol": 49.8, "LDA": 53.6, "HSE06": 43.2}, {"member": "n = 2 (Hf28Si2Ti2O64)", "note": "Its own record lists a doubt. The cell that is listed as the polar phase is strongly distorted, and lies 32% of the way to the tetragonal phase.", "r²SCAN": 23.2, "PBEsol": 26.8, "LDA": 29.6}]}, {"quantity": "the barrier to uniform reversal across the cation planes, in meV per formula unit", "methods_and_checks": ["DFT, from structures that the learned potential PET-MAD proposed. Each semilocal functional has its own relaxations, and any other method is a single point on those of r²SCAN+rVV10. A barrier is its top over the starting state, so it leaves out the larger climb from any lower structure on the way. Barriers have no measured values. The nearest checks against measurements follow, for r²SCAN+rVV10. The steepest slope of a uniform reversal's energy against its polarisation, on the route where it's least, against the coercive fields along c of (111) HfO2 films with Ce, Y or Zr: 7.7 times as large on 5 values (mark 50%). This missed our marks. Films switch by nuclei and moving walls."], "members": [{"member": "n = 0 (Hf32O64)", "r²SCAN+rVV10": 167.7, "r²SCAN": 182.0, "PBEsol": 170.5, "LDA": 166.2, "HSE06": 200.1, "RPA@r²SCAN": 180.2}, {"member": "n = 1 (Hf30SiTiO64)", "r²SCAN+rVV10": 174.6, "r²SCAN": 187.6, "PBEsol": 168.4, "LDA": 158.0, "HSE06": 204.0}, {"member": "n = 2 (Hf28Si2Ti2O64)", "note": "Its own record lists a doubt. The cell that is listed as the polar phase is strongly distorted, and lies 32% of the way to the tetragonal phase. In r²SCAN, the reversed state of the route across the cation planes relaxed to a structure nearer to the Pbcn phase.", "PBEsol": 164.0, "LDA": 158.8, "HSE06": 195.7}]}, {"quantity": "the barrier on the lowest free path found, in meV per formula unit", "methods_and_checks": ["DFT, from structures that the learned potential PET-MAD proposed. Each semilocal functional has its own relaxations, and any other method is a single point on those of r²SCAN+rVV10. A barrier is its top over the starting state, so it leaves out the larger climb from any lower structure on the way. On a free path the rows of atoms needn't reverse in step, so its barrier depends on the cell's size. The main method is r²SCAN+rVV10. The other methods have only the saddle that is highest in the main one. Barriers have no measured values. The nearest checks against measurements follow, for r²SCAN+rVV10. The steepest slope of a uniform reversal's energy against its polarisation, on the route where it's least, against the coercive fields along c of (111) HfO2 films with Ce, Y or Zr: 7.7 times as large on 5 values (mark 50%). This missed our marks. Films switch by nuclei and moving walls."], "members": [{"member": "n = 0 (Hf32O64)", "r²SCAN+rVV10": 60.9, "r²SCAN": 65.4, "PBEsol": 60.0, "LDA": 59.7}, {"member": "n = 1 (Hf30SiTiO64)", "r²SCAN+rVV10": 33.4, "r²SCAN": 30.1, "PBEsol": 35.0, "LDA": 38.4}, {"member": "n = 2 (Hf28Si2Ti2O64)", "note": "No value, for a reason that its own record gives."}]}, {"quantity": "the polarisation that reverses by the tetragonal structure, in μC/cm²", "methods_and_checks": ["DFT, from structures that the learned potential PET-MAD proposed. Each semilocal functional has its own relaxations, and any other method is a single point on those of r²SCAN+rVV10. The nearest checks against measurements follow, for r²SCAN+rVV10. The polarisation by the tetragonal route, against spontaneous ones inferred from Y-doped HfO2 films: 12% off on 3 values (mark 20%). This met our marks. That polarisation, against √3 times the remanent one of (111) HfO2 films with Ce, Y or Zr: 2.1 times as large on 5 values (mark 20%); the changes are 46% off; 2 of 2 go the right way. This missed our marks. A remanent value counts only the part of a film that is polar and switches."], "members": [{"member": "n = 0 (Hf32O64)", "r²SCAN+rVV10": 53.9, "r²SCAN": 52.2, "PBEsol": 54.4, "LDA": 56.9}, {"member": "n = 1 (Hf30SiTiO64)", "r²SCAN+rVV10": 49.5, "r²SCAN": 46.8, "PBEsol": 50.1, "LDA": 53.1}, {"member": "n = 2 (Hf28Si2Ti2O64)", "note": "Its own record lists a doubt. The cell that is listed as the polar phase is strongly distorted, and lies 32% of the way to the tetragonal phase.", "r²SCAN": 26.5, "PBEsol": 35.2, "LDA": 39.7}]}, {"quantity": "the polarisation that reverses across the cation planes, in μC/cm²", "methods_and_checks": ["DFT, from structures that the learned potential PET-MAD proposed. Each semilocal functional has its own relaxations, and any other method is a single point on those of r²SCAN+rVV10. The nearest checks against measurements follow, for r²SCAN+rVV10. The polarisation by the tetragonal route, against spontaneous ones inferred from Y-doped HfO2 films: 12% off on 3 values (mark 20%). This met our marks. That polarisation, against √3 times the remanent one of (111) HfO2 films with Ce, Y or Zr: 2.1 times as large on 5 values (mark 20%); the changes are 46% off; 2 of 2 go the right way. This missed our marks. A remanent value counts only the part of a film that is polar and switches."], "members": [{"member": "n = 0 (Hf32O64)", "r²SCAN+rVV10": 68.2, "r²SCAN": 69.3, "PBEsol": 67.7, "LDA": 67.4}, {"member": "n = 1 (Hf30SiTiO64)", "r²SCAN+rVV10": 74.3, "r²SCAN": 76.5, "PBEsol": 73.8, "LDA": 72.6}, {"member": "n = 2 (Hf28Si2Ti2O64)", "note": "Its own record lists a doubt. The cell that is listed as the polar phase is strongly distorted, and lies 32% of the way to the tetragonal phase. In r²SCAN, the reversed state of the route across the cation planes relaxed to a structure nearer to the Pbcn phase.", "PBEsol": 88.5, "LDA": 86.7}]}]}